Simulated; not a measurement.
{"formula": "ScCrV2O6", "space_group": "P1", "property": "refractive index and optical absorption", "method": {"name": "r²SCAN+U by independent particles, moved to HSE06's gap, without excitons, local fields, phonons or spin–orbit coupling", "program": "dft", "known_error": "We have no test on magnets, and in our tests on 54 other crystals with direct gaps over 1.2 eV, it missed the refractive index measured below the gap by 3% on average."}, "notes": ["The onsets share the error of HSE06's gap. In our tests on 44 magnetic insulators of 3d metals, HSE06 missed the measured gap, mostly an edge of absorption, by 0.7 eV on average, and was usually too wide.", "The remaining notes are on the crystal's structure and ground state.", "In our tests on oxides, the gap in r²SCAN with a U missed measured ones by 0.5 eV on average, and was about as often too wide as too narrow.", "r²SCAN+U can choose the wrong magnetic order, or give one to a crystal that really has none.", "With a U, an order of the d orbitals can distort a crystal far more than it really does."], "caution": "Some of these results are doubtful; see the notes after them.", "structure": {"cell": {"a": 5.076, "b": 5.089, "c": 5.47, "alpha": 90.7, "beta": 117.23, "gamma": 119.34}, "sites": [["Sc", "1a", 0, 0, 0], ["Cr", "1a", 0.9767, 0.4901, 0.4682], ["V", "1a", 0.5745, 0.2934, 0.8683], ["V", "1a", 0.5851, 0.7991, 0.3888], ["O", "1a", 0.0801, 0.891, 0.6669], ["O", "1a", 0.0946, 0.6878, 0.1859], ["O", "1a", 0.4634, 0.575, 0.6787], ["O", "1a", 0.4947, 0.4118, 0.1834], ["O", "1a", 0.7668, 0.0966, 0.1741], ["O", "1a", 0.7726, 0.1966, 0.6693]], "relaxed_in": "r²SCAN+U (U = 1 eV on Cr and 1 eV on V)", "starting_structure": "a calculated one from the Alexandria database"}, "values": {"refractive_index_at_long_wavelengths": 2.23, "electronic_permittivity": 4.98, "refractive_index_at_589_nm": 2.34, "refractive_index_at_589_nm_by_polarisation": {"at 56° from a": 2.29, "at 23° from c": 2.32, "at 28° from b": 2.4}, "birefringence_at_long_wavelengths": 0.087, "birefringence_at_589_nm": 0.112, "abbe_number": 11, "onset_of_direct_absorption_at_1_per_μm_eV": 2.84, "onset_above_band_gap_eV": 0.04, "onset_of_direct_absorption_at_10_per_μm_eV": 2.86, "direct_absorption_at_589_nm_per_μm": 0, "efficiency_of_an_ideal_solar_cell_0.5_μm_thick_by_direct_absorption_percent": 6.1}, "ground_state": {"method": "r²SCAN+U", "program": "dft", "energy_above_hull_meV_per_atom": 34, "magnetic_order": "antiferromagnetic"}, "notes_on_the_results": {"notes": ["Every transition is moved up by 1.43 eV, which makes the least direct gap 2.84 eV, as in HSE06. The band gap in HSE06 is 2.80 eV, and without phonons nothing is absorbed between the two.", "The transition across r²SCAN+U's least direct gap is weak: its Kane energy 2|p|²/m is 0.03 eV, as a mean over polarisations. No transition at that point up to 3.0 eV higher has a mean Kane energy of 1 eV. But absorption is strong just above that gap, so the transition across the least direct gap doesn't describe the edge.", "Up to 10 eV, the mean ε₂, smoothed, has peaks of 1.6 at 3.3 eV, 2.6 at 4.3 eV, 3.4 at 5.6 eV and 6.5 at 9.1 eV.", "Sunlight (AM1.5G) offers 3.1 mA/cm² above the band gap of 2.80 eV, of which a film 500 nm thick on a mirror, with no reflection at its front, absorbs 2.7. With only the radiative loss of a perfect absorber with that gap, a film's efficiency would be 6.1%. That is as uncertain as the absorption near the edge.", "The shift exceeds the gap that it corrects, so the strength of the absorption near the edge is uncertain. Where that absorption is strong, the index is uncertain too, even at long wavelengths. In a magnet one shift for all transitions is crude, and those within an ion's own shell, which colour many such crystals, are missing.", "The remaining notes are on the crystal's structure and ground state.", "The crystal's relaxation began in space group R3 with 10 atoms in the primitive cell, and didn't keep that symmetry.", "Against the structure on which the magnetic orders were first compared, the lowest one's relaxation strains the crystal by up to 1.2% and shifts atoms by up to 0.06 Å."]}, "run_times": {"this_property": ["HSE06 single point with band energies (20 atoms, 32 k-points, bands at 3 k-points, spin-polarised): 1.7 min on 16 vCPUs (AMD EPYC).", "r²SCAN+U single point with independent-particle optics, 2 runs (20 atoms, 256 k-points, spin-polarised): 1.9 min (1 k-point for the optics, 65 empty bands) and 24 min (91 empty bands) on 16 vCPUs (AMD EPYC).", "Together these used 7.4 vCPU-hours."]}}